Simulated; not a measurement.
{"formula": "Sc3RuIr2Ge3", "space_group": "Amm2", "property": "relaxed structure and formation energy", "method": {"name": "r²SCAN", "program": "dft", "known_error": "On alloys and other crystals with few anions or none in our tests, it missed measured formation enthalpies by 0.05 eV per atom and volumes by 1.5% on average. Its competing phases and elements may have used any of our builds. Put on one zero, their energies agreed within 0.13 meV per atom in nine of ten, but about one magnetic run in fifty ended in another state."}, "notes": ["A learned potential took the relaxation's first steps, and DFT finished it. No distortion of lower symmetry was looked for, except any that an order of spins or orbitals brings, so the crystal may be unstable against one.", "The values with spin–orbit coupling rest on a further run, with no atom moved. All the others leave it out.", "The hull is built from a list of measured and predicted phases of these elements, in the same method. Most of those were relaxed by a learned potential and then loosely by DFT, which in a few left the potential's cell as it was.", "In our tests the cohesive energies of 22 transition metals missed by 0.4 eV per atom on average, and a compound carries its elements' errors in proportion.", "The states at the Fermi level are averaged over about 0.1 eV.", "A label such as Sc1 counts that element's sites, in the structure's order.", "The formation energy is relative to hcp Sc (ferromagnetic in r²SCAN, unlike the real metal; the moments lower that metal by about 40 meV per Sc atom), hcp Ru, fcc Ir and diamond Ge.", "Our list of phases has no other structure of this formula, so none was compared."], "structure": {"cell": {"a": 3.759, "b": 11.605, "c": 6.74}, "sites": [["Sc", "2a", 0, 0, 0], ["Sc", "4d", 0, 0.2072, 0.3797], ["Ru", "2b", 0.5, 0, 0.3436], ["Ir", "4e", 0.5, 0.1236, 0.712], ["Ge", "2a", 0, 0, 0.5843], ["Ge", "4e", 0.5, 0.1659, 0.0891]], "relaxed_in": "r²SCAN", "before_relaxation": {"source": "a calculated one from the Open Quantum Materials Database", "space_group": "Amm2", "cell": {"a": 3.777, "b": 11.683, "c": 6.774}, "sites": [["Sc", "2a", 0, 0, 0], ["Sc", "4d", 0, 0.207, 0.3761], ["Ru", "2b", 0.5, 0, 0.3393], ["Ir", "4e", 0.5, 0.1242, 0.7089], ["Ge", "2a", 0, 0, 0.5833], ["Ge", "4e", 0.5, 0.1661, 0.0853]]}}, "values": {"formation_energy_eV_per_atom": -0.967, "energy_above_hull_meV_per_atom": 6, "cohesive_energy_eV_per_atom": 5.89, "band_gap_eV": 0.0, "states_at_fermi_level_per_eV_per_atom": 0.34, "unenhanced_sommerfeld_coefficient_mJ_per_K2_per_mol_of_atoms": 0.8, "density_g_per_cm3": 9.47, "volume_Å3_per_atom": 16.33, "magnetic_order": "none", "formation_energy_with_spin_orbit_eV_per_atom": -0.96, "band_gap_with_spin_orbit_eV": 0.0, "states_at_fermi_level_with_spin_orbit_per_eV_per_atom": 0.35, "dimensions_of_bonding": 3, "is_polar": true, "nearest_neighbours_Å": {"Ru–Ge": 2.48, "Ir–Ge": 2.52, "Sc–Ge": 2.76}, "neighbours": {"Sc1": "5 Ge (4 at 2.76 and 1 at 2.80 Å), 2 Ru at 2.98 Å, 4 Ir at 3.06 Å and 4 Sc (2 at 3.49 and 2 at 3.51 Å)", "Sc2": "5 Ge (2 at 2.76 and 3 at 2.77 Å), 4 Ir (2 at 2.94 and 2 at 3.08 Å), 2 Ru at 3.06 Å and 4 Sc (1 at 3.49 and 3 at 3.51 Å)", "Ru": "4 Ge (2 at 2.48 and 2 at 2.58 Å), 2 Ir at 2.87 Å and 6 Sc (2 at 2.98 and 4 at 3.06 Å)", "Ir": "4 Ge (2 at 2.52, 1 at 2.58 and 1 at 2.59 Å), 1 Ru at 2.87 Å, 1 Ir at 2.87 Å and 6 Sc (2 at 2.94, 2 at 3.06 and 2 at 3.08 Å)", "Ge1": "2 Ru at 2.48 Å, 4 Ir at 2.52 Å and 3 Sc (2 at 2.77 and 1 at 2.80 Å)", "Ge2": "1 Ru at 2.58 Å, 2 Ir at 2.58 and 2.59 Å and 6 Sc (4 at 2.76 and 2 at 2.77 Å)"}, "shortest_distances_of_other_pairs_Å": {"Ru–Ru": 3.76, "Ge–Ge": 3.76}, "lowest_mixture_of_other_formulas": [{"formula": "ScIrGe", "space_group": "Pnma", "share_of_atoms": 0.667, "formation_energy_eV_per_atom": -1.035, "structure_is_from": "the Materials Project"}, {"formula": "ScRuGe", "space_group": "P-62m", "share_of_atoms": 0.333, "formation_energy_eV_per_atom": -0.849, "structure_is_from": "the Materials Project"}], "energy_above_that_mixture_meV_per_atom": 6}, "notes_on_the_results": {"notes": ["No lower state came from starting with parallel or opposed spins."]}, "run_times": {"relaxation_and_ground_state": ["The learned potential PET-MAD, first guess at the structure, which DFT may not use (9 atoms): 19 s on 4 vCPUs (AMD EPYC).", "r²SCAN single point, 8 runs (9 atoms): from 12 s (224 k-points, light settings) to 36 s (600 k-points) on 4 vCPUs (AMD EPYC), summing to 2.8 min.", "r²SCAN single point, 5 runs (18 atoms, spin-polarised, light settings): from 17 s (128 k-points) to 36 s (112 k-points) on 16 vCPUs (AMD EPYC), summing to 2.1 min.", "r²SCAN relaxation, 2 runs (9 atoms): 17 s (240 k-points, 6 steps) and 20 s (600 k-points, 5 steps) on 16 vCPUs (AMD EPYC).", "r²SCAN single point with band energies (9 atoms, 324 k-points, bands at 264 k-points): 17 s on 16 vCPUs (AMD EPYC).", "r²SCAN single point with density of states (9 atoms, 150 k-points, 1,200-point k-mesh for the density of states): 12 s on 16 vCPUs (AMD EPYC).", "r²SCAN+SOC single point with density of states (9 atoms, 150 k-points, 1,200-point k-mesh for the density of states): 36 s on 16 vCPUs (AMD EPYC).", "Together these used 74 vCPU-minutes."]}}